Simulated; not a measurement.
{"formula": "Sr4PS2Cl", "space_group": "I4/mmm", "property": "refractive index and optical absorption", "method": {"name": "r²SCAN+rVV10 by independent particles, moved to HSE06's gap, without excitons, local fields, phonons or spin–orbit coupling", "program": "dft", "known_error": "In our tests on 54 crystals with direct gaps over 1.2 eV, it missed the refractive index measured below the gap by 3% on average, while Abbe numbers were about a quarter too high, and absorption near the edge was often only half the measured."}, "notes": ["The onsets share the error of HSE06's gap. In our tests on 150 semiconductors to which it gave 1 to 4 eV, HSE06 missed the measured gap by 0.3 eV on average, and was up to about 1 eV too narrow in ionic ones.", "Coordinates of k are in the reciprocal axes of the conventional cell.", "The remaining notes are on the crystal's structure and ground state.", "The gap in r²SCAN+rVV10 is typically 20 to 30% too narrow, by our tests."], "caution": "Some of these results are doubtful; see the notes after them.", "values": {"refractive_index_at_long_wavelengths": 2.22, "electronic_permittivity": 4.91, "refractive_index_at_589_nm": 2.5, "refractive_index_at_589_nm_by_polarisation": {"across c": 2.47, "along c": 2.58}, "birefringence_at_long_wavelengths": 0.03, "birefringence_at_589_nm": 0.115, "abbe_number": null, "onset_of_direct_absorption_at_1_per_μm_eV": 2.03, "onset_above_band_gap_eV": 0.08, "onset_of_direct_absorption_at_10_per_μm_eV": 2.87, "direct_absorption_at_589_nm_per_μm": 1.6, "efficiency_of_an_ideal_solar_cell_0.5_μm_thick_by_direct_absorption_percent": 20.9}, "structure": {"cell": {"a": 6.051, "c": 12.24}, "sites": [["Sr", "4c", 0, 0.5, 0], ["Sr", "4e", 0, 0, 0.2386], ["P", "2a", 0, 0, 0], ["S", "4d", 0, 0.5, 0.25], ["Cl", "2b", 0, 0, 0.5]], "relaxed_in": "r²SCAN+rVV10", "starting_structure": "a calculated one from the Alexandria database"}, "ground_state": {"method": "r²SCAN+rVV10", "program": "dft", "energy_above_hull_meV_per_atom": 9, "magnetic_order": "none"}, "notes_on_the_results": {"notes": ["Every transition is moved up by 0.49 eV, which makes the least direct gap 1.98 eV, as in HSE06. The band gap in HSE06 is 1.95 eV, and without phonons nothing is absorbed between the two.", "The transition across r²SCAN+rVV10's least direct gap, at the zone-boundary point k = (0, 0, 1), is weak: its Kane energy 2|p|²/m is 0.73 eV, as a mean over polarisations (0.00 across c and 2.2 along c). Several states lie at each end, and the Kane energy is summed over those at one end. The first transition at that point whose mean Kane energy is 1 eV or more lies 0.59 eV higher.", "Some polarisation reaches 1 per μm at 1.98 eV, and at 2.18 eV all of them do, a spread of 0.19 eV. By axis, it is first reached at 2.18 eV across c and 1.98 eV along c.", "Up to 9 eV, the mean ε₂, smoothed by 0.1 eV, has a peak of 5.2 at 6.8 eV.", "Light of 589 nm lies above the direct gap, so the index there is the real part of a complex one, which we haven't tested and which can change fast with the wavelength. The mean index rises by 0.1293 from 656 to 486 nm, for an Abbe number of 11.6, which doesn't count, since the crystal absorbs at or near those wavelengths.", "Sunlight (AM1.5G) offers 15.8 mA/cm² above the band gap of 1.95 eV, of which a film 500 nm thick on a mirror, with no reflection at its front, absorbs 13.8. With only the radiative loss of a perfect absorber with that gap, a film's efficiency would be 20.9%."]}, "run_times": {"this_property": ["HSE06 single point with band energies (8 atoms, 75 k-points, bands at 3 k-points): 11 s on 16 vCPUs (Intel Xeon).", "r²SCAN+rVV10 single point with independent-particle optics (8 atoms, 75 k-points, 93 bands, k·p interpolation between the k-points): 32 s on 4 vCPUs (Intel Xeon).", "r²SCAN+rVV10 single point with independent-particle optics (8 atoms, 75 k-points, 1 k-point for the optics, 33 empty bands): 16 s on 4 vCPUs (Intel Xeon).", "Together these used 6.1 vCPU-minutes."]}}